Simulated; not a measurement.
{"formula": "Sr3GeO5", "space_group": "I4/mcm", "property": "Bader charges", "method": {"name": "r²SCAN, with Bader's analysis of the density", "program": "our DFT code", "known_error": "In our tests on over 100 crystals, our DFT code's and VASP's mean charges of an element differed by 0.01 e in the median, and by about 0.3 e at most, in perchlorates, where our DFT code's match a calculation with all the electrons."}, "notes": ["Sites are numbered by element in the order of the structure's list, and are given only where an element's atoms differ by 0.05 e or more.", "A Bader charge is not an oxidation state: in a salt it's usually smaller, and in an alloy it also counts how the atoms share the space.", "Our own script averages the atoms' charges, and gives any maximum of the density on a bond between two like atoms of a non-metal or metalloid to those atoms.", "The remaining notes are on the crystal's structure and ground state.", "The gap in r²SCAN is typically 20 to 30% too narrow, by our tests."], "caution": "The crystal's structure or ground state is in some doubt; see the notes after the results.", "structure": {"cell": {"a": 6.882, "c": 11.233}, "sites": [["Sr", "4a", 0, 0, 0.25], ["Sr", "8h", 0.1803, 0.6803, 0], ["Ge", "4b", 0, 0.5, 0.25], ["O", "4c", 0, 0, 0], ["O", "16l", 0.1408, 0.6408, 0.347]], "relaxed_in": "r²SCAN", "starting_structure": "a guess, made by putting other elements into a known structure and scaling its cell"}, "values": {"mean_charges_e": {"Sr": 1.6, "Ge": 2.36, "O": -1.43}, "charges_of_unlike_sites_e": {"Sr1": 1.63, "Sr2": 1.58, "O1": -1.52, "O2": -1.41}, "mean_basin_volumes_Å3": {"Sr": 16.4, "Ge": 7.7, "O": 15.2}}, "ground_state": {"method": "r²SCAN", "program": "our DFT code", "energy_above_hull_meV_per_atom": 24, "magnetic_order": "none"}, "notes_on_the_results": {"notes": ["The remaining notes are on the crystal's structure and ground state.", "Another structure of this formula, one from the Materials Project in space group P4/ncc, lies 18 meV per atom below the crystal."]}, "run_times": {"this_property": ["Our DFT code, r²SCAN single point with Bader charges (18 atoms, 144 k-points): 20 s on 4 vCPUs (AMD EPYC)."]}}